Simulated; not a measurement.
{"formula": "BiSc(BO3)2", "space_group": "R-3", "property": "lattice thermal conductivity", "of": {"temperature_K": 300}, "method": {"name": "the phonons' Boltzmann equation with three-phonon, four-phonon and isotope scattering, and wave-like tunnelling between branches, on forces from r²SCAN", "program": "The DFT code, phono3py 4.13 and FourPhonon 1.3, with our own scripts for the force constants", "known_error": "In our test of r²SCAN near 300 K on 44 crystals that are bonded in three dimensions, it lay typically 13% above single crystals' measured values and 50% above polycrystals', and one in ten was off by a factor of 2."}, "notes": ["The crystal is taken as perfectly ordered, and any mixing of its elements on one kind of site, as in a solid solution, would usually lower the conductivity, and greatly if their masses differ widely.", "The conductivity is a mean over directions, for the perfect lattice as it is at 0 K, whether or not that survives to this temperature.", "The force constants were fitted to the forces in 142 randomly displaced supercells, with Born charges found by perturbation theory with r²SCAN.", "The strongest bonds set the cubic forces' share, which says little of a loosely held atom.", "The carriers' medians are weighted by the heat that each mode carries, and that of the free path needn't be the product of the other two. These medians follow whichever modes still carry the heat, so more scattering can raise them.", "Branches are counted from the lowest at each wavevector.", "The phonons' mesh has 1,089 wavevectors, and a listed mode's share of the heat is that of all its equivalent wavevectors together. The modes nearest Γ also stand for the longer waves that the mesh misses, so their shares, and those of the lowest frequencies, depend on the mesh.", "Tunnelling between branches is in the conductivity, and is left out of the shares of the heat and of the medians.", "The grains' walls are taken to scatter every phonon. The values by axis within one grain have the bulk crystal's tunnelling.", "Wavevectors q are in the reciprocal axes of the conventional cell.", "The vibrations are calculated without spin–orbit coupling, which can shift them with such heavy atoms.", "The remaining notes are on the crystal's structure and ground state.", "With spin–orbit coupling a gap in r²SCAN is usually too narrow, so it needn't be nearer the real one than the gap without."], "values": {"conductivity_W_per_m_K": 4.7, "conductivity_by_axis_W_per_m_K": {"a": 5.1, "b": 5.1, "c": 3.9}, "isotopically_pure_conductivity_W_per_m_K": 4.8, "conductivity_in_100_nm_grains_W_per_m_K": 3.5, "conductivity_by_axis_within_one_100_nm_grain_W_per_m_K": {"a": 3.9, "b": 3.9, "c": 2.9}, "frequency_below_which_heat_is_carried_in_100_nm_grains_cm-1": {"50%": 80, "90%": 293}, "percent_of_heat_by_the_lowest_three_branches_in_100_nm_grains": 57, "lattice_thermal_diffusivity_mm2_per_s": 2.0, "isochoric_heat_capacity_MJ_per_m3_K": 2.39, "heat_carriers": {"median_free_path_nm": 16, "median_speed_km_per_s": 2.7, "median_lifetime_ps": 6.3, "percent_of_heat_capacity_that_carries_half_the_heat": 1.4}, "frequency_below_which_heat_is_carried_cm-1": {"50%": 62, "90%": 254}, "percent_of_heat_by_frequency_cm-1": {"0 to 50": 41, "50 to 100": 27, "100 to 150": 6, "150 to 200": 9, "200 to 250": 6, "250 to 300": 3, "300 to 350": 2, "over 350": 5}, "percent_of_heat_by_branch": {"1": 27, "2": 24, "3": 17, "4": 3, "5": 4, "6": 4, "7 to 30": 20}, "modes_that_carry_the_most_heat": [{"branch": 2, "at": "q = (1/11, 0, 0)", "equivalent_wavevectors": 6, "frequency_cm-1": 28, "speed_km_per_s": 4.1, "lifetime_ps": 48, "percent_of_heat": 6.9}, {"branch": 3, "at": "q = (1/11, 0, 0)", "equivalent_wavevectors": 6, "frequency_cm-1": 50, "speed_km_per_s": 6.5, "lifetime_ps": 11, "percent_of_heat": 3.8}, {"branch": 1, "at": "q = (1/11, 0, 0)", "equivalent_wavevectors": 6, "frequency_cm-1": 22, "speed_km_per_s": 3.4, "lifetime_ps": 39, "percent_of_heat": 3.7}, {"branch": 1, "at": "q = (0, 1/11, 1/3)", "equivalent_wavevectors": 6, "frequency_cm-1": 30, "speed_km_per_s": 3.2, "lifetime_ps": 40, "percent_of_heat": 3.1}, {"branch": 3, "at": "q = (0, 0, 1/3)", "equivalent_wavevectors": 2, "frequency_cm-1": 36, "speed_km_per_s": 5.1, "lifetime_ps": 38, "percent_of_heat": 3.0}, {"branch": 2, "at": "q = (1/11, 0, 1/3)", "equivalent_wavevectors": 6, "frequency_cm-1": 29, "speed_km_per_s": 2.9, "lifetime_ps": 44, "percent_of_heat": 2.7}, {"branch": 1, "at": "q = (1/11, 0, 1/3)", "equivalent_wavevectors": 6, "frequency_cm-1": 26, "speed_km_per_s": 2.6, "lifetime_ps": 49, "percent_of_heat": 2.4}, {"branch": 2, "at": "q = (0, 1/11, 1/3)", "equivalent_wavevectors": 6, "frequency_cm-1": 39, "speed_km_per_s": 3.8, "lifetime_ps": 17, "percent_of_heat": 1.8}], "heat_capacity_weighted_anharmonic_linewidth_percent_of_frequency": 2.5, "cubic_forces_at_classical_thermal_displacements_percent_of_harmonic": 14, "four_phonon_percent_of_heat_carrying_phonons_scattering": 8, "tunnelling_percent_of_conductivity": 10}, "structure": {"cell": {"a": 4.949, "c": 16.133}, "sites": [["Bi", "3a", 0, 0, 0], ["Sc", "3b", 0, 0, 0.5], ["B", "6c", 0, 0, 0.2438], ["O", "18f", 0.0341, 0.2937, 0.2448]], "relaxed_in": "r²SCAN", "starting_structure": "a calculated one, made by putting other elements into a structure from the Materials Project or the Crystallography Open Database and relaxing it with the learned potential PET-OMat"}, "ground_state": {"method": "r²SCAN", "program": "dft", "energy_above_hull_meV_per_atom": 0, "magnetic_order": "none"}, "notes_on_the_results": {"notes": ["The conductivity would be 8% higher without four-phonon scattering, and unchanged in the relaxation-time approximation.", "Our own correction for the longest sound waves, which phono3py's mesh samples poorly, gives 12% of the conductivity.", "Tunnelling isn't calculated again for the mean values without four-phonon scattering, with one isotope of each element and in grains, but is held at 0.46 W/(m K).", "By the fitted force constants, the lowest optical mode at Γ is 116 cm⁻¹, moving the atoms mostly perpendicular to c, with 45% of its kinetic energy on O, 37% on Bi and 12% on Sc; and the lowest mode of the waves that double the cell, at q = (0, 1/2, 1), is 34 cm⁻¹, moving the atoms mostly perpendicular to c, with 55% of its kinetic energy on Bi, 30% on O and 11% on Sc. Under 40 cm⁻¹ the fit can be off by tens of cm⁻¹, and can hide a weak instability.", "A separate calculation of its harmonic spectrum, by frozen waves, found no imaginary mode at its own wavevectors.", "The remaining notes are on the crystal's structure and ground state.", "Without spin–orbit coupling, a wide gap in r²SCAN of an oxide of Bi is typically within about 10% of the measured edge of absorption."]}, "run_times": {"this_property": ["Drawing of randomly displaced supercells: 2 s on 4 vCPUs (AMD EPYC).", "r²SCAN single point, 142 runs: from 7 s (30 atoms, 2×2×2 k-mesh) to 26 s (50 atoms, 2×2×2 k-mesh) on 4 vCPUs (AMD EPYC), summing to 35 min.", "r²SCAN single point, 4 runs (50 atoms, 12 k-points): 9 to 14 s each on 16 vCPUs (AMD EPYC), summing to 45 s.", "r²SCAN DFPT permittivity and Born charges with their ground state (10 atoms, 98 k-points, further k-points of its own for the field's response): 6 s on 16 vCPUs (AMD EPYC).", "phono3py and FourPhonon, phonon Boltzmann transport with three-phonon scattering and randomly sampled four-phonon processes, after a fit of force constants to given forces (10 atoms, 1,089 three-phonon q-points): 4.2 min on 16 vCPUs (AMD EPYC).", "Together these used 3.6 vCPU-hours."]}}